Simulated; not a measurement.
{"formula": "Mo2Ir2PtB5", "space_group": "Imm2", "property": "optical response and colour of a metal", "method": {"name": "r²SCAN", "program": "dft", "known_error": "In our tests on 21 metals, its reflectance near 633 nm missed the measured one by 4 percentage points in the median, but by 19 to 28 in copper, TiN and AuAl₂, and in an earlier test by 38 in VN."}, "notes": ["The spectrum is that of independent particles, without local fields or spin–orbit coupling. The free electrons' damping isn't calculated, but taken as 0.1 eV. The transitions between bands are smeared by 0.1 eV, and their lifetimes, which would smooth peaks and dips, are left out.", "A reflectance is a flat surface's at normal incidence, and the colour is that of its mirror reflection in daylight. They and ε are means over polarisations. The film is free-standing and has that mean ε, and the sunlight is AM1.5G. The sphere is far smaller than the wavelength, and a value for a range is a mean over photon energy. The dip is the lowest clear local minimum from 390 to 750 nm, and its place is only rough.", "The lowest plasmon is taken as the first energy at which ε₁ rises through zero with an ε₂ under 2, or under 5 if that zero is sharp."], "values": {"unscreened_plasma_energy_of_free_electrons_eV": 3.65, "least_unscreened_plasma_energy_over_polarisations_eV": 2.74, "polarisation_of_plasmon_and_onset": "along a", "lowest_plasmon_eV": null, "interband_onset_eV": null, "reflectance_percent": {"450 nm": 52, "550 nm": 48, "633 nm": 53, "650 nm": 53}, "permittivity_at_633_nm": {"ε1": 1.6, "ε2": 21}, "dip_in_reflectance": {"wavelength_nm": 520, "reflectance_percent": 48}, "interband_ε2": {"0.5 eV": 82, "0.75 eV": 53, "1 eV": 38, "1.25 eV": 35, "1.5 eV": 26, "2 eV": 20, "3 eV": 18, "5 eV": 12}, "colour_CIELAB": {"L*": 75, "a*": 4, "b*": -2, "C*": 5}, "sunlight_absorbed_by_an_opaque_piece_percent": 42, "daylight_through_a_10_nm_film_percent": 24, "width_of_hyperbolic_range_eV": 0.0, "absorption_of_a_small_sphere_in_water_um2_per_um3": {"400 to 700 nm": 12, "700 to 1350 nm": 4.9}, "mean_interband_ε2_from_800_to_2500_nm": 44}, "structure": {"cell": {"a": 2.888, "b": 15.761, "c": 4.717}, "sites": [["Mo", "4d", 0, 0.3465, 0], ["Ir", "4d", 0, 0.0951, 0.0032], ["Pt", "2a", 0, 0, 0.502], ["B", "2b", 0, 0.5, 0.6404], ["B", "4d", 0, 0.2204, 0.8022], ["B", "4d", 0, 0.2211, 0.2003]], "relaxed_in": "r²SCAN", "starting_structure": "a calculated one, made by putting other elements into a structure from the Materials Project or the Crystallography Open Database and relaxing it with the learned potential PET-OMat"}, "ground_state": {"method": "r²SCAN", "program": "dft", "energy_above_hull_meV_per_atom": 17, "magnetic_order": "none"}, "notes_on_the_results": {"notes": ["The free electrons' plasma energy is 3.65 eV (4.3 along a, 2.7 along b and 3.7 along c). The plasmon is given for light polarised along a, where the crystal conducts best. That polarisation's ε₁ first rises through zero at 1.16 eV, but with an ε₂ of 31 that is too damped to count as a plasmon. That polarisation has no plasmon up to 24 eV.", "For light polarised along a, the ε₂ of the transitions between bands is already over 1 at 0.3 eV, the lowest energy that is looked at, so no onset is given.", "At 633 nm, by axis, ε is 0.29 + 20i along a, 3.5 + 30i along b and 1.0 + 14i along c. Depending on the polarisation, it reflects 53% along a, 58% along b and 47% along c, a contrast of 11 points.", "The absorption of a small sphere of it in water has no strong, clear peak between 0.5 and 5 eV, but rises to 42 μm² per μm³ by 5 eV. The sphere's plasmon needs ε₁ near −3.5 and a small ε₂.", "From 3.88 eV to 6.79 eV, ε₁ is negative for one polarisation and positive for another, and that is the widest of several such stretches. But to count as hyperbolic it has to be larger in size than ε₂ in both, and no such range is 0.05 eV wide. Within that stretch it comes nearest at 5.40 eV, where ε is −1.5 + 9.0i along a, −2.7 + 12i along b and 1.7 + 9.9i along c."]}, "run_times": {"this_property": ["r²SCAN single point with independent-particle optics (10 atoms, 560 k-points, 140-point k-mesh for the optics, 111 bands, k·p interpolation between the k-points): 78 s on 4 vCPUs (AMD EPYC)."]}}